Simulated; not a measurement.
{"formula": "C5H5Cs", "space_group": "Pnma", "property": "Seebeck coefficient against doping and temperature", "of": {"carriers": "holes"}, "method": {"name": "Boltzmann equation at a constant relaxation time, on r²SCAN's bands with spin–orbit coupling and without rVV10", "program": "The DFT code and BoltzTraP2 26.3.1", "known_error": "In our only tests with gaps over 1 eV in r²SCAN, on three oxides and TiCoSb, whose gaps reach 2.2 eV, it fell short of all 14 measured coefficients, typically by a third. Our checks add no k-points between the lines that a note describes, so a value can occasionally be off by several times what they show, above all where many bands cross near an edge, as in a supercell."}, "notes": ["Each mass is that of one parabolic band with as many holes and the same conductivity or Seebeck coefficient.", "The values without an axis are for grains of all orientations side by side.", "While one sign of carrier conducts, the coefficient depends on how the relaxation time changes with energy, and not on its length. The second set of values has scattering in proportion to the density of states, which in doped crystals missed measurements by more, nearly always falling short, and sometimes had the wrong sign.", "Doping only moves the Fermi level in the static crystal's bands, which is crude at 10²¹ per cm³. Phonon drag and polarons are left out, and whether the crystal can be so doped or so heated isn't calculated.", "The remaining notes are on the crystal's structure and ground state.", "The gap in r²SCAN+rVV10 is typically 20 to 30% too narrow, by our tests."], "caution": "Some of these results are doubtful; see the notes after them.", "structure": {"cell": {"a": 11.371, "b": 8.57, "c": 5.498}, "sites": [["Cs", "4c", 0.138, 0.25, 0.0188], ["C", "4c", 0.4265, 0.25, 0.0635], ["C", "8d", 0.1026, 0.6165, 0.7011], ["C", "8d", 0.1498, 0.6675, 0.9252], ["H", "4c", 0.4588, 0.25, 0.8786], ["H", "8d", 0.0904, 0.4975, 0.6394], ["H", "8d", 0.1796, 0.5954, 0.075]], "relaxed_in": "r²SCAN+rVV10", "starting_structure": "a measured one from the Crystallography Open Database"}, "values": {"net_doping_per_cm3": [1e+18, 1e+19, 1e+20, 1e+21], "seebeck_coefficient_microvolt_per_K": {"300 K": [806, 607, 409, 209], "600 K": [850, 652, 453, 254], "900 K": [871, 673, 474, 275]}, "seebeck_coefficient_with_scattering_by_density_of_states_microvolt_per_K": {"300 K": [804, 606, 408, 212], "600 K": [867, 668, 470, 272], "900 K": [892, 694, 496, 297]}, "seebeck_coefficient_by_axis_microvolt_per_K": {"a": {"300 K": [815, 616, 418, 219], "600 K": [872, 674, 475, 277], "900 K": [902, 704, 505, 307]}, "b": {"300 K": [797, 599, 400, 200], "600 K": [839, 640, 442, 242], "900 K": [859, 660, 462, 262]}, "c": {"300 K": [810, 611, 413, 214], "600 K": [852, 654, 455, 256], "900 K": [870, 672, 474, 274]}}, "conductivity_over_relaxation_time_1e18_per_ohm_m_s": {"300 K": [0.0042, 0.042, 0.42, 4.0], "600 K": [0.0033, 0.033, 0.33, 3.2], "900 K": [0.0028, 0.028, 0.27, 2.7]}, "conductivity_over_relaxation_time_by_axis_1e18_per_ohm_m_s": {"a": {"300 K": [0.0015, 0.015, 0.15, 1.4], "600 K": [0.0013, 0.013, 0.13, 1.2], "900 K": [0.0012, 0.012, 0.12, 1.2]}, "b": {"300 K": [0.0047, 0.047, 0.47, 4.4], "600 K": [0.0034, 0.034, 0.34, 3.2], "900 K": [0.0027, 0.027, 0.27, 2.6]}, "c": {"300 K": [0.0065, 0.065, 0.65, 6.2], "600 K": [0.0052, 0.052, 0.52, 5.0], "900 K": [0.0044, 0.044, 0.44, 4.3]}}, "fermi_level_below_the_valence_band_top_eV": {"300 K": [-0.19, -0.13, -0.07, -0.01], "600 K": [-0.43, -0.31, -0.19, -0.06], "900 K": [-0.67, -0.49, -0.31, -0.13]}, "conductivity_mass_in_electron_masses": {"300 K": [6.7, 6.7, 6.7, 7.0], "600 K": [8.6, 8.6, 8.7, 8.9], "900 K": [10, 10, 10, 11]}, "seebeck_mass_in_electron_masses": {"300 K": [11, 11, 11, 10], "600 K": [7.9, 7.9, 7.9, 7.6], "900 K": [6.2, 6.2, 6.2, 6.0]}, "highest_power_factor_over_relaxation_time_1e10_W_per_m_K2_s": {"300 K": 18, "600 K": 20, "900 K": 20}, "doping_at_that_power_factor_per_cm3": {"300 K": 1e+21, "600 K": 1e+21, "900 K": 1e+21}, "seebeck_coefficient_at_that_power_factor_microvolt_per_K": {"300 K": 209, "600 K": 254, "900 K": 275}, "gap_of_these_bands_eV": 4.36}, "ground_state": {"method": "r²SCAN+rVV10", "program": "dft", "energy_above_hull_meV_per_atom": 49, "magnetic_order": "none"}, "notes_on_the_results": {"notes": ["The holes are so heavy that they may hop rather than move in bands, which the calculation assumes.", "The bands have a gap of 4.36 eV, against a gap of 4.36 eV without spin–orbit coupling.", "Within 0.3 eV of their top, the valence bands have maxima at the zone-boundary point k = (0.5, 0.5, 0.5) (one valley, shared by 4 bands), at the zone-boundary point k = (0.5, 0, 0) (one valley, shared by 2 bands), at the zone-boundary point k = (0, 0, 0.5) (one valley, shared by 2 bands, 0.09 eV lower) and at a point near k = (0, 0, 0.21) (2 valleys, 0.26 eV lower). Here k is in the reciprocal axes of the conventional cell. Valleys with a barrier of under 15 meV between them count as one. Where two bands cross, the interpolation can make the crossing look like a valley.", "The sums count the calculated bands' states within 1.2 eV of the band edges, with BoltzTraP2's limit on the Fermi function's argument (fd._FD_XMAX) set to 60. For the second set, our script finds the mean squared velocity at each energy in bins of 0.005 meV, on up to eight randomly shifted k-meshes.", "BoltzTraP2 interpolated the bands from 291 k-points that symmetry leaves distinct, and misses further points near the edges by about 1 meV. The crystal's lattice planes lie up to 11.4 Å apart, so each k-point near a band edge was put on a line of 12 across the zone, at right angles to those planes. As a check, the sums were repeated with lines of half as many, and with a Fourier series that is smoother from one line to the next, each time with other random shifts. That changes the given tables of Seebeck coefficients and conductivities by 4% or less, with a coefficient's size taken as at least 86 μV/K and at most 500.", "The highest power factor is sought among the dopings of 10¹⁷ to 10²¹ per cm³ that give the coefficient the carriers' own sign, and leave the Fermi level within 0.5 eV of the gap. At 300, 600 and 900 K it is still rising at one of those limits.", "The remaining notes are on the crystal's structure and ground state.", "Its volume ends 7% smaller than in the measured structure from which it began. The calculation leaves out thermal and zero-point expansion."]}, "run_times": {"this_property": ["r²SCAN single point (44 atoms, 24 k-points): 18 s on 4 vCPUs (AMD EPYC).", "r²SCAN single point (44 atoms, 90 k-points): 9 s on 16 vCPUs (AMD EPYC).", "r²SCAN single point with band energies, 3 runs (44 atoms, 24 k-points): from 11 s (bands at 43 k-points) to 17 s (bands at 20 k-points) on 16 vCPUs (AMD EPYC), summing to 39 s.", "r²SCAN+SOC single point with band energies, 3 runs (44 atoms, 24 k-points): from 22 s (bands at 18 k-points) to 70 s (bands at 106 k-points) on 16 vCPUs (AMD EPYC), summing to 2.0 min.", "r²SCAN+SOC single point with band energies (44 atoms, 24 k-points, bands at 181 k-points): 3.0 min on 16 vCPUs (Intel Xeon).", "BoltzTraP2, band interpolation and Boltzmann transport, 3 runs (44 atoms, 18 bands): from 11 s (168 irreducible k-points) to 21 s (291 irreducible k-points) on 4 vCPUs (AMD EPYC), summing to 43 s.", "BoltzTraP2, band interpolation and search for valleys (44 atoms, 18 bands, 116 irreducible k-points): 2 s on 4 vCPUs (Intel Xeon).", "Together these used 97 vCPU-minutes."]}}